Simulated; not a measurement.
{"formula": "ZnFe2O4", "space_group": "P3m1", "property": "orbital make-up of the electronic states", "method": {"name": "r²SCAN+U (U = 2.5 eV on Fe), with Löwdin's projections of the states", "program": "our DFT code", "known_error": "In our tests on eleven compounds of Cr to Ni, VASP's U, which acts on other orbitals than our DFT code's, gave the d states 1 to 9 points more of the valence edge, in one made the lowest empty state another band's, and moved the d states' centre up by up to 0.4 eV and the anion's p down by up to 0.6 in the five where those were compared, while another choice of orbitals often changes a share by 10 to 60% of itself."}, "notes": ["Our DFT code projects the states on free atoms' orbitals, made orthogonal by Löwdin's method, and our own script averages over energy, so counts and shares are approximate.", "A shell's centre is the mean energy of the middle 80% of its filled states, over all its element's atoms, and its marks are the means around their 10% and 90% points. Its count includes its share of the bonds, so a formally empty shell has one too.", "What a shell has below the lowest energy that is counted, as in the 2s bands of N, O and F, is left out, so its count can be short.", "In our tests against measurement (in arXiv:1505.05245 and arXiv:2007.11150), r²SCAN put the d states of Zn and Cd 1.6 to 3.2 eV too high.", "Energies are from the valence-band top, and states are counted down to −12 eV, or −17 for Zn 3d. A shell may have gaps between its marks, so its centre is a mean and needn't be a level. Weight in a distant band can pull a mark far out, and the centre too.", "The U lowers the filled states of the shell that it acts on and raises the empty ones, so these figures depend on its size.", "The shares of the highest filled and the lowest empty state are means over any states that are degenerate with them. Those within 0.3 eV can differ, since a flatter band nearby can outweigh that state.", "The rest of the states lies in shells that aren't named, such as most elements' outer s, or in no orbital, as between the atoms. Most metals' empty p shells aren't projected on, so their neighbours' counts and shares take in part of that weight.", "The remaining notes are on the crystal's structure and ground state.", "In our tests on oxides, the gap in r²SCAN with a U missed measured ones by 0.5 eV on average, and was about as often too wide as too narrow.", "r²SCAN+U can choose the wrong magnetic order, or give one to a crystal that really has none."], "structure": {"cell": {"a": 5.971, "c": 14.626}, "sites": [["Zn", "1a", 0, 0, 0], ["Zn", "1a", 0, 0, 0.2496], ["Zn", "1a", 0, 0, 0.623], ["Zn", "1b", "1/3", "2/3", 0.3355], ["Zn", "1b", "1/3", "2/3", 0.58], ["Zn", "1c", "2/3", "1/3", 0.917], ["Fe", "1b", "1/3", "2/3", 0.9597], ["Fe", "1c", "2/3", "1/3", 0.2935], ["Fe", "1c", "2/3", "1/3", 0.6682], ["Fe", "3d", 0.1671, 0.8329, 0.7913], ["Fe", "3d", 0.5002, 0.4998, 0.1258], ["Fe", "3d", 0.8352, 0.1648, 0.4594], ["O", "1a", 0, 0, 0.3841], ["O", "1a", 0, 0, 0.8636], ["O", "1b", "1/3", "2/3", 0.1995], ["O", "1b", "1/3", "2/3", 0.7173], ["O", "1c", "2/3", "1/3", 0.0514], ["O", "1c", "2/3", "1/3", 0.5385], ["O", "3d", 0.156, 0.844, 0.5354], ["O", "3d", 0.1796, 0.8204, 0.045], ["O", "3d", 0.4858, 0.5142, 0.8719], ["O", "3d", 0.5142, 0.4858, 0.3792], ["O", "3d", 0.8195, 0.1805, 0.2053], ["O", "3d", 0.8388, 0.1612, 0.7143]], "relaxed_in": "r²SCAN+U (U = 2.5 eV on Fe)", "starting_structure": "a calculated one from the Materials Project"}, "values": {"filled_shells": {"Zn 3d": {"electrons_per_atom": 9.9, "centre_eV": -4.74, "lower_mark_eV": -5.7, "upper_mark_eV": -2.5}, "Fe 3d": {"electrons_per_atom": 5.6, "centre_eV": -5.97, "lower_mark_eV": -7.4, "upper_mark_eV": -2.2}, "O 2p": {"electrons_per_atom": 5.2, "centre_eV": -3.21, "lower_mark_eV": -6.3, "upper_mark_eV": -0.8}}, "shares_within_0.3_eV_of_the_valence_band_top_percent": {"O 2p": 77, "Fe 3d": 17, "Zn 3d": 4, "the rest": 2}, "shares_within_0.3_eV_of_the_conduction_band_bottom_percent": {"Fe 3d": 93, "O 2p": 5, "the rest": 2}, "shares_of_the_highest_filled_state_percent": {"O 2p": 77, "Fe 3d": 18, "Zn 3d": 4, "the rest": 2}, "shares_of_the_lowest_empty_state_percent": {"Fe 3d": 95, "O 2p": 3, "the rest": 2}, "other_spins_edge_below_the_valence_band_top_eV": 0.07, "other_spins_edge_above_the_conduction_band_bottom_eV": 0.1, "top_and_bottom_have_opposite_spins": true}, "ground_state": {"method": "r²SCAN+U", "program": "our DFT code", "energy_above_hull_meV_per_atom": 5, "magnetic_order": "ferrimagnetic"}, "run_times": {"this_property": ["Our DFT code, r²SCAN+U single point with density of states (42 atoms, 75 k-points, 484-point k-mesh for the density of states, spin-polarised): 5.9 min on 16 vCPUs (Intel Xeon)."]}}